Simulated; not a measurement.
{"formula": "Y2Pt6GaB", "space_group": "R-3m", "property": "electric field gradients and quadrupole couplings", "method": {"name": "r²SCAN", "program": "our DFT code", "known_error": "These runs use's own PAW data, which differ from the ground state's."}, "notes": ["The gradients are for atoms at rest. Vzz is the tensor's principal value of largest size. A coupling is the size of eQVzz/h, for the isotope's tabulated quadrupole moment Q (Stone, IAEA, INDC(NDS)-0833, 2021).", "Spin–orbit coupling is left out, which can move the gradients at and beside Pt. In our tests it moved some heavy elements' by next to nothing, and Bi's in Bi₂Se₃ by over half.", "We haven't compared a gradient at Pt with measurement, so the known error doesn't cover it."], "caution": "Some of these results are doubtful; see the notes after them.", "structure": {"cell": {"a": 5.608, "c": 19.278}, "sites": [["Y", "6c", 0, 0, 0.2897], ["Pt", "18h", 0.1622, 0.8378, 0.1011], ["Ga", "3a", 0, 0, 0], ["B", "3b", 0, 0, 0.5]], "relaxed_in": "r²SCAN", "starting_structure": "a calculated one from the Alexandria database"}, "values": {"sites": {"Y": {"Vzz_1e21_V_per_m2": 3.84, "asymmetry": 0.0}, "Pt": {"Vzz_1e21_V_per_m2": -21.4, "asymmetry": 0.19, "Vzz_axis": "at 27° to its shortest bond (to B)"}, "Ga": {"Vzz_1e21_V_per_m2": -12.4, "asymmetry": 0.0, "isotope": "69Ga", "quadrupole_coupling_size_MHz": 51.2, "highest_NQR_line_MHz": 25.6}, "B": {"Vzz_1e21_V_per_m2": -0.21, "asymmetry": 0.0, "isotope": "11B", "quadrupole_coupling_size_MHz": 0.209, "highest_NQR_line_MHz": 0.104}}}, "ground_state": {"method": "r²SCAN", "program": "our DFT code", "energy_above_hull_meV_per_atom": 27, "magnetic_order": "none"}, "repeats": [{"of": "a calculation of field gradients", "report": ["Electric field gradients at Pt, by VASP in r²SCAN, for the crystal at rest. Vzz is the tensor's principal value of largest size, in 10²¹ V/m², and η its asymmetry. Every atom is held where it was in our DFT code's calculation of the field gradients.", "Pt: Vzz = −33.3 at 22° to its shortest bond (to B) and η = 0.15.", "Vzz at other sites: Y +3.72, Ga −12.0, B −0.25.", "Spin–orbit coupling is left out, which can move the gradients at and beside Pt.", "The number of sites follows from the structure, which the repeat holds, so it isn't checked.", "In our repeats of about 150 crystals, VASP's gradients of over 10²¹ V/m² at Os to Hg differed in size from those of our DFT code by a median 19%, and were the larger four times in five."]}], "notes_on_the_results": {"notes": ["By Löwdin's projections in our DFT code, Pt's d orbitals hold 8.96 electrons, and dxy + dx²−y² − (dxz + dyz)/2 − dz² is +0.20, with z along the axis of Vzz. These counts move charge from anions to cations, so they compare only between sites with like neighbours, and to about 0.03 electron. A positive imbalance makes Vzz more positive, but uneven p orbitals, which aren't counted, often outweigh it.", "The gradient at Pt is what is left of large parts that cancel.", "At Y, Ga and B, a coarser mesh of k-points may change the gradient by up to a quarter, or by 0.04 × 10²¹ V/m² where it is small."]}, "run_times": {"this_property": ["Our DFT code, r²SCAN single point with electric field gradients (10 atoms, 2,560 k-points): 1.9 min on 4 vCPUs (Intel Xeon).", "Our DFT code, r²SCAN single point with electric field gradients on a coarser k-mesh as a check (10 atoms, 1,372 k-points): 2.4 min on 4 vCPUs (Intel Xeon).", "Our DFT code, r²SCAN single point (10 atoms, 675 k-points): 51 s on 4 vCPUs (Intel Xeon).", "Together these used 20 vCPU-minutes."]}}